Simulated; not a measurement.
{"material": "In₀.₆₂₅Al₀.₃₇₅As₀.₀₆₂₅P₀.₉₃₇₅/Zn₀.₈₇₅Mg₀.₁₂₅S₀.₀₆₂₅Se₀.₉₃₇₅ on In₀.₁₈₇₅Al₀.₈₁₂₅As(110)", "family": "junctions between semiconductors of different families", "design": {"substrate": "In0.1875Al0.8125As", "face": "110", "first": "In0.625Al0.375As0.0625P0.9375", "second": "Zn0.875Mg0.125S0.0625Se0.9375"}, "junction": "In₀.₆₂₅Al₀.₃₇₅As₀.₀₆₂₅P₀.₉₃₇₅/Zn₀.₈₇₅Mg₀.₁₂₅S₀.₀₆₂₅Se₀.₉₃₇₅ on In₀.₁₈₇₅Al₀.₈₁₂₅As(110)", "substrate": "In0.1875Al0.8125As", "face": "110", "method": "VASP. Each layer is strained to the substrate's lattice and relaxed in r²SCAN+rVV10. Its band edges are HSE06's, plus the shift that spin–orbit coupling gives the valence edge in r²SCAN. A superlattice of the two, relaxed in r²SCAN, lines them up. An alloy's conduction edge is the centre of its lowest unfolded valley. Its valence edge comes from the centre of its cell's three top levels, split again by the standard three-band formula, with its parents' calculated splitting under this strain and the cell's own strength of spin–orbit coupling.", "check_against_measurements": {"summary": "Against 14 measured junctions between families, the barrier for holes missed by 0.38 eV on average and by up to 0.75. Ten have germanium or its tin alloy as one side, six of them from one laboratory, and all ten steps came out too large in size. Only two join a III–V to a II–VI, and both came out about 0.2 eV too small. The other two, with silicon and copper chloride, came out 0.6 eV too small, and silicon-rich layers were left out of these rules after that was seen. Ten were measured on (001), where the offset depends on the interface's make-up, and all were calculated on (110). Barriers for electrons missed by 0.34 on average, their changes were no better than predicting none, and the gaps weren't scored.", "properties": {"barrier for holes": {"bar": "missed, with values 0.38 eV off on average against a bar of 0.34, though its error in a change is 0.17 where predicting no change has 0.49", "least_change_taken_as_resolved": "0.65 eV"}}, "failed": {"barrier for electrons": "an error in a change of 0.34 eV, against a bar of 0.17 and 0.33 for predicting no change"}}, "limits": "The atoms are at rest and the interfaces abrupt. Each layer is taken as coherent and uniform, whether or not it could be grown so. This method's gaps are mostly too small, by up to about 0.3 eV in cubic III–V compounds, 0.5 in cubic II–VI ones and 0.9 in ZnO, so it can close a narrow gap that is really open. Real interfaces between families mix and dope each other, which is left out. Against the centre of the top levels in cells of 256 atoms, in r²SCAN without spin–orbit coupling, an alloy's valence edge was mostly within 0.04 eV, but up to 0.12 too low in alloys of very unlike anions, whose highest, partly localised level lay up to 0.18 above it. The small cell also mixes the valleys, so the conduction edge can lie 0.3 eV above the cell's lowest level, and is then uncertain by about 0.1.", "definition": "A barrier is the step in energy that a carrier meets in passing from the first layer into the second, as the mean of the superlattice's two interfaces. For electrons it is the second layer's conduction edge less the first's, and for holes the first layer's valence edge less the second's.", "barriers_eV": {"HSE06": {"electrons": -0.308, "holes": 0.503}, "HSE06 with spin–orbit coupling": {"electrons": -0.308, "holes": 0.449}}, "alignment_as_calculated": "of type II, with electrons in the second layer and holes in the first, whose edges lie 1.86 eV apart, though its smaller barrier is near enough to zero for the method's error to change the type", "first_layer": {"material": "In0.625Al0.375As0.0625P0.9375", "cell": "one special quasirandom structure of 32 atoms", "unstrained_a_by_Vegards_law_A": 5.739, "mean_strain_in_plane_percent": 0.09, "strain_along_growth_axis_percent": -0.23, "mean_tensile_stress_in_plane_GPa": 0.3, "mean_bond_lengths_A": {"Al–As": 2.443, "Al–P": 2.391, "In–As": 2.609, "In–P": 2.538}, "band_gap_eV": {"HSE06": 2.2, "HSE06 with spin–orbit coupling": 2.17}, "HSE06_valleys_above_conduction_edge_eV": {"Γ": [0.0], "X": [0.1, 0.1, 0.11], "Δ": [0.2, 0.2, 0.14], "L": [0.38, 0.38, 0.39, 0.39]}, "splitting_of_top_two_valence_bands_from_its_parents_under_this_strain_eV": 0.006, "small_cells_own_highest_level_above_the_valence_edge_eV": 0.035, "structure_before_relaxing": {"cell_A": [[8.123, 0.0, 0.0], [0.0, 11.488, 0.0], [0.0, 0.0, 8.112]], "symbols": ["In", "P", "In", "P", "Al", "As", "In", "P", "In", "P", "In", "P", "In", "P", "Al", "P", "In", "P", "In", "P", "Al", "P", "Al", "P", "In", "P", "Al", "P", "In", "P", "Al", "P"], "positions_A": [[0.0, 0.0, 1.014], [0.0, 1.436, 3.042], [2.031, 2.872, 3.042], [2.031, 4.308, 1.014], [0.0, 0.0, 5.07], [0.0, 1.436, 7.098], [2.031, 2.872, 7.098], [2.031, 4.308, 5.07], [0.0, 5.744, 1.014], [0.0, 7.18, 3.042], [2.031, 8.616, 3.042], [2.031, 10.052, 1.014], [0.0, 5.744, 5.07], [0.0, 7.18, 7.098], [2.031, 8.616, 7.098], [2.031, 10.052, 5.07], [4.062, 0.0, 1.014], [4.062, 1.436, 3.042], [6.092, 2.872, 3.042], [6.092, 4.308, 1.014], [4.062, 0.0, 5.07], [4.062, 1.436, 7.098], [6.092, 2.872, 7.098], [6.092, 4.308, 5.07], [4.062, 5.744, 1.014], [4.062, 7.18, 3.042], [6.092, 8.616, 3.042], [6.092, 10.052, 1.014], [4.062, 5.744, 5.07], [4.062, 7.18, 7.098], [6.092, 8.616, 7.098], [6.092, 10.052, 5.07]]}, "structure_after_relaxing": {"cell_A": [[8.123, 0.0, 0.0], [0.0, 11.488, 0.0], [0.0, 0.0, 8.097]], "symbols": ["In", "P", "In", "P", "Al", "As", "In", "P", "In", "P", "In", "P", "In", "P", "Al", "P", "In", "P", "In", "P", "Al", "P", "Al", "P", "In", "P", "Al", "P", "In", "P", "Al", "P"], "positions_A": [[-0.033, -0.087, 1.015], [0.001, 1.292, 3.137], [2.033, 2.813, 3.068], [2.035, 4.322, 1.024], [-0.027, -0.09, 5.056], [-0.109, 1.412, 6.985], [2.072, 2.852, 7.058], [2.034, 4.372, 5.052], [-0.038, 5.794, 0.973], [-0.112, 7.275, 3.044], [2.037, 8.657, 3.077], [2.041, 9.977, 0.91], [-0.039, 5.803, 5.096], [-0.0, 7.39, 7.072], [2.032, 8.674, 7.051], [2.04, 10.15, 5.169], [4.1, -0.054, 0.976], [4.061, 1.29, 3.134], [6.09, 2.81, 3.069], [6.082, 4.206, 0.914], [4.095, -0.052, 5.09], [4.172, 1.405, 6.981], [6.048, 2.854, 7.058], [6.083, 4.255, 5.166], [4.095, 5.806, 0.98], [4.175, 7.277, 3.045], [6.088, 8.653, 3.068], [6.085, 9.865, 1.017], [4.096, 5.813, 5.09], [4.062, 7.39, 7.072], [6.093, 8.666, 7.054], [6.087, 10.04, 5.057]]}}, "second_layer": {"material": "Zn0.875Mg0.125S0.0625Se0.9375", "cell": "one special quasirandom structure of 32 atoms", "unstrained_a_by_Vegards_law_A": 5.666, "mean_strain_in_plane_percent": 1.38, "strain_along_growth_axis_percent": -1.03, "mean_tensile_stress_in_plane_GPa": 1.7, "mean_bond_lengths_A": {"Mg–Se": 2.545, "Zn–S": 2.375, "Zn–Se": 2.464}, "band_gap_eV": {"HSE06": 2.396, "HSE06 with spin–orbit coupling": 2.312}, "HSE06_valleys_above_conduction_edge_eV": {"Γ": [0.0], "L": [1.21, 1.22, 1.37, 1.38], "X": [1.41, 1.4, 1.41], "Δ": [1.55, 1.54, 1.54]}, "splitting_of_top_two_valence_bands_from_its_parents_under_this_strain_eV": 0.104, "small_cells_own_highest_level_above_the_valence_edge_eV": 0.001, "structure_before_relaxing": {"cell_A": [[8.123, 0.0, 0.0], [0.0, 11.488, 0.0], [0.0, 0.0, 7.947]], "symbols": ["Zn", "S", "Zn", "Se", "Zn", "Se", "Mg", "Se", "Zn", "Se", "Zn", "Se", "Zn", "Se", "Zn", "Se", "Zn", "Se", "Zn", "Se", "Zn", "Se", "Zn", "Se", "Zn", "Se", "Zn", "Se", "Mg", "Se", "Zn", "Se"], "positions_A": [[0.0, 0.0, 0.993], [0.0, 1.436, 2.98], [2.031, 2.872, 2.98], [2.031, 4.308, 0.993], [0.0, 0.0, 4.967], [0.0, 1.436, 6.954], [2.031, 2.872, 6.954], [2.031, 4.308, 4.967], [0.0, 5.744, 0.993], [0.0, 7.18, 2.98], [2.031, 8.616, 2.98], [2.031, 10.052, 0.993], [0.0, 5.744, 4.967], [0.0, 7.18, 6.954], [2.031, 8.616, 6.954], [2.031, 10.052, 4.967], [4.062, 0.0, 0.993], [4.062, 1.436, 2.98], [6.092, 2.872, 2.98], [6.092, 4.308, 0.993], [4.062, 0.0, 4.967], [4.062, 1.436, 6.954], [6.092, 2.872, 6.954], [6.092, 4.308, 4.967], [4.062, 5.744, 0.993], [4.062, 7.18, 2.98], [6.092, 8.616, 2.98], [6.092, 10.052, 0.993], [4.062, 5.744, 4.967], [4.062, 7.18, 6.954], [6.092, 8.616, 6.954], [6.092, 10.052, 4.967]]}, "structure_after_relaxing": {"cell_A": [[8.123, 0.0, 0.0], [0.0, 11.488, 0.0], [0.0, 0.0, 7.931]], "symbols": ["Zn", "S", "Zn", "Se", "Zn", "Se", "Mg", "Se", "Zn", "Se", "Zn", "Se", "Zn", "Se", "Zn", "Se", "Zn", "Se", "Zn", "Se", "Zn", "Se", "Zn", "Se", "Zn", "Se", "Zn", "Se", "Mg", "Se", "Zn", "Se"], "positions_A": [[-0.011, 0.024, 1.067], [0.001, 1.425, 2.964], [1.954, 2.793, 2.959], [2.025, 4.356, 1.054], [-0.012, 0.026, 4.88], [-0.063, 1.366, 6.946], [2.014, 2.823, 6.956], [1.965, 4.292, 4.896], [-0.01, 5.752, 1.004], [-0.007, 7.21, 2.978], [2.016, 8.636, 2.965], [2.012, 10.098, 1.0], [-0.009, 5.741, 4.948], [-0.001, 7.195, 6.938], [2.013, 8.641, 6.95], [2.017, 10.086, 4.949], [4.076, -0.03, 1.009], [4.061, 1.449, 2.972], [6.169, 2.787, 2.959], [6.099, 4.306, 1.004], [4.075, -0.029, 4.939], [4.123, 1.387, 6.941], [6.106, 2.841, 6.954], [6.16, 4.243, 4.942], [4.071, 5.753, 1.008], [4.064, 7.269, 2.924], [6.104, 8.627, 2.966], [6.114, 10.079, 1.008], [4.072, 5.727, 4.932], [4.062, 7.251, 6.984], [6.111, 8.639, 6.95], [6.107, 10.067, 4.942]]}}, "superlattice_before_relaxing": {"cell_A": [[8.123, 0.0, 0.0], [0.0, 11.488, 0.0], [0.0, 0.0, 32.056]], "symbols": ["In", "P", "In", "P", "Al", "As", "In", "P", "In", "P", "In", "P", "In", "P", "Al", "P", "In", "P", "In", "P", "Al", "P", "Al", "P", "In", "P", "Al", "P", "In", "P", "Al", "P", "In", "P", "In", "P", "Al", "As", "In", "P", "In", "P", "In", "P", "In", "P", "Al", "P", "In", "P", "In", "P", "Al", "P", "Al", "P", "In", "P", "Al", "P", "In", "P", "Al", "P", "Zn", "S", "Zn", "Se", "Zn", "Se", "Mg", "Se", "Zn", "Se", "Zn", "Se", "Zn", "Se", "Zn", "Se", "Zn", "Se", "Zn", "Se", "Zn", "Se", "Zn", "Se", "Zn", "Se", "Zn", "Se", "Mg", "Se", "Zn", "Se", "Zn", "S", "Zn", "Se", "Zn", "Se", "Mg", "Se", "Zn", "Se", "Zn", "Se", "Zn", "Se", "Zn", "Se", "Zn", "Se", "Zn", "Se", "Zn", "Se", "Zn", "Se", "Zn", "Se", "Zn", "Se", "Mg", "Se", "Zn", "Se"], "positions_A": [[8.09, 11.401, 1.015], [0.001, 1.292, 3.137], [2.033, 2.813, 3.068], [2.035, 4.322, 1.024], [8.097, 11.398, 5.056], [8.014, 1.412, 6.985], [2.072, 2.852, 7.058], [2.034, 4.372, 5.052], [8.085, 5.794, 0.973], [8.011, 7.275, 3.044], [2.037, 8.657, 3.077], [2.041, 9.977, 0.91], [8.084, 5.803, 5.096], [8.123, 7.39, 7.072], [2.032, 8.674, 7.051], [2.04, 10.15, 5.169], [4.1, 11.434, 0.976], [4.061, 1.29, 3.134], [6.09, 2.81, 3.069], [6.082, 4.206, 0.914], [4.095, 11.436, 5.09], [4.172, 1.405, 6.981], [6.048, 2.854, 7.058], [6.083, 4.255, 5.166], [4.095, 5.806, 0.98], [4.175, 7.277, 3.045], [6.088, 8.653, 3.068], [6.085, 9.865, 1.017], [4.096, 5.813, 5.09], [4.062, 7.39, 7.072], [6.093, 8.666, 7.054], [6.087, 10.04, 5.057], [8.09, 11.401, 9.113], [0.001, 1.292, 11.235], [2.033, 2.813, 11.166], [2.035, 4.322, 9.121], [8.097, 11.398, 13.154], [8.014, 1.412, 15.082], [2.072, 2.852, 15.156], [2.034, 4.372, 13.149], [8.085, 5.794, 9.07], [8.011, 7.275, 11.141], [2.037, 8.657, 11.174], [2.041, 9.977, 9.007], [8.084, 5.803, 13.193], [8.123, 7.39, 15.17], [2.032, 8.674, 15.148], [2.04, 10.15, 13.266], [4.1, 11.434, 9.074], [4.061, 1.29, 11.231], [6.09, 2.81, 11.166], [6.082, 4.206, 9.012], [4.095, 11.436, 13.188], [4.172, 1.405, 15.079], [6.048, 2.854, 15.156], [6.083, 4.255, 13.263], [4.095, 5.806, 9.077], [4.175, 7.277, 11.142], [6.088, 8.653, 11.165], [6.085, 9.865, 9.114], [4.096, 5.813, 13.187], [4.062, 7.39, 15.169], [6.093, 8.666, 15.152], [6.087, 10.04, 13.155], [8.112, 0.024, 17.261], [0.001, 1.425, 19.159], [1.954, 2.793, 19.154], [2.025, 4.356, 17.249], [8.111, 0.026, 21.075], [8.06, 1.366, 23.141], [2.014, 2.823, 23.151], [1.965, 4.292, 21.09], [8.113, 5.752, 17.198], [8.117, 7.21, 19.173], [2.016, 8.636, 19.16], [2.012, 10.098, 17.195], [8.114, 5.741, 21.143], [8.122, 7.195, 23.133], [2.013, 8.641, 23.144], [2.017, 10.086, 21.144], [4.076, 11.458, 17.204], [4.061, 1.449, 19.166], [6.169, 2.787, 19.154], [6.099, 4.306, 17.199], [4.075, 11.459, 21.134], [4.123, 1.387, 23.136], [6.106, 2.841, 23.148], [6.16, 4.243, 21.137], [4.071, 5.753, 17.202], [4.064, 7.269, 19.119], [6.104, 8.627, 19.161], [6.114, 10.079, 17.203], [4.072, 5.727, 21.127], [4.062, 7.251, 23.179], [6.111, 8.639, 23.145], [6.107, 10.067, 21.137], [8.112, 0.024, 25.192], [0.001, 1.425, 27.09], [1.954, 2.793, 27.084], [2.025, 4.356, 25.179], [8.111, 0.026, 29.006], [8.06, 1.366, 31.072], [2.014, 2.823, 31.082], [1.965, 4.292, 29.021], [8.113, 5.752, 25.129], [8.117, 7.21, 27.104], [2.016, 8.636, 27.09], [2.012, 10.098, 25.125], [8.114, 5.741, 29.073], [8.122, 7.195, 31.064], [2.013, 8.641, 31.075], [2.017, 10.086, 29.074], [4.076, 11.458, 25.135], [4.061, 1.449, 27.097], [6.169, 2.787, 27.084], [6.099, 4.306, 25.129], [4.075, 11.459, 29.064], [4.123, 1.387, 31.066], [6.106, 2.841, 31.079], [6.16, 4.243, 29.068], [4.071, 5.753, 25.133], [4.064, 7.269, 27.049], [6.104, 8.627, 27.092], [6.114, 10.079, 25.134], [4.072, 5.727, 29.057], [4.062, 7.251, 31.11], [6.111, 8.639, 31.075], [6.107, 10.067, 29.067]]}, "superlattice_after_relaxing": {"cell_A": [[8.123, 0.0, 0.0], [0.0, 11.488, 0.0], [0.0, 0.0, 32.056]], "symbols": ["In", "P", "In", "P", "Al", "As", "In", "P", "In", "P", "In", "P", "In", "P", "Al", "P", "In", "P", "In", "P", "Al", "P", "Al", "P", "In", "P", "Al", "P", "In", "P", "Al", "P", "In", "P", "In", "P", "Al", "As", "In", "P", "In", "P", "In", "P", "In", "P", "Al", "P", "In", "P", "In", "P", "Al", "P", "Al", "P", "In", "P", "Al", "P", "In", "P", "Al", "P", "Zn", "S", "Zn", "Se", "Zn", "Se", "Mg", "Se", "Zn", "Se", "Zn", "Se", "Zn", "Se", "Zn", "Se", "Zn", "Se", "Zn", "Se", "Zn", "Se", "Zn", "Se", "Zn", "Se", "Zn", "Se", "Mg", "Se", "Zn", "Se", "Zn", "S", "Zn", "Se", "Zn", "Se", "Mg", "Se", "Zn", "Se", "Zn", "Se", "Zn", "Se", "Zn", "Se", "Zn", "Se", "Zn", "Se", "Zn", "Se", "Zn", "Se", "Zn", "Se", "Zn", "Se", "Mg", "Se", "Zn", "Se"], "positions_A": [[8.101, 11.372, 1.107], [0.008, 1.319, 3.184], [2.034, 2.848, 3.1], [2.034, 4.282, 1.019], [8.1, 11.415, 5.102], [8.012, 1.431, 7.029], [2.072, 2.866, 7.098], [2.037, 4.393, 5.095], [8.104, 5.721, 1.117], [8.016, 7.308, 3.088], [2.034, 8.694, 3.112], [2.028, 9.962, 0.92], [8.087, 5.824, 5.141], [8.124, 7.407, 7.12], [2.031, 8.693, 7.101], [2.041, 10.168, 5.22], [4.086, 11.367, 1.117], [4.056, 1.315, 3.201], [6.091, 2.826, 3.128], [6.094, 4.205, 0.985], [4.095, 11.454, 5.149], [4.175, 1.424, 7.034], [6.047, 2.877, 7.107], [6.081, 4.28, 5.218], [4.085, 5.723, 1.124], [4.173, 7.313, 3.084], [6.093, 8.685, 3.118], [6.098, 9.871, 1.071], [4.094, 5.841, 5.134], [4.063, 7.411, 7.121], [6.095, 8.685, 7.103], [6.089, 10.059, 5.111], [8.093, 11.424, 9.163], [0.004, 1.308, 11.292], [2.033, 2.837, 11.202], [2.036, 4.339, 9.157], [8.096, 11.416, 13.218], [8.009, 1.375, 15.189], [2.067, 2.779, 15.091], [2.037, 4.406, 13.183], [8.087, 5.81, 9.12], [8.011, 7.283, 11.195], [2.036, 8.667, 11.22], [2.04, 9.994, 9.057], [8.084, 5.836, 13.272], [8.122, 7.386, 15.279], [2.03, 8.667, 15.172], [2.041, 10.161, 13.313], [4.099, 11.45, 9.125], [4.059, 1.307, 11.278], [6.091, 2.826, 11.21], [6.083, 4.223, 9.059], [4.098, 11.45, 13.234], [4.178, 1.378, 15.144], [6.052, 2.825, 15.144], [6.083, 4.277, 13.302], [4.096, 5.822, 9.126], [4.177, 7.289, 11.191], [6.091, 8.664, 11.193], [6.088, 9.886, 9.154], [4.099, 5.851, 13.261], [4.064, 7.386, 15.277], [6.096, 8.656, 15.129], [6.089, 10.051, 13.17], [8.113, 0.047, 17.189], [0.001, 1.41, 19.125], [1.953, 2.784, 19.099], [2.026, 4.383, 17.209], [8.108, 0.016, 21.039], [8.066, 1.358, 23.1], [2.02, 2.812, 23.104], [1.966, 4.272, 21.044], [8.117, 5.848, 17.048], [8.114, 7.176, 19.139], [2.023, 8.587, 19.14], [2.034, 10.088, 17.176], [8.114, 5.718, 21.103], [8.121, 7.183, 23.086], [2.011, 8.631, 23.098], [2.015, 10.075, 21.094], [4.083, 11.538, 17.058], [4.06, 1.435, 19.103], [6.169, 2.774, 19.096], [6.09, 4.305, 17.117], [4.073, 11.452, 21.078], [4.123, 1.375, 23.086], [6.109, 2.827, 23.099], [6.16, 4.223, 21.082], [4.064, 5.852, 17.05], [4.065, 7.221, 19.099], [6.096, 8.582, 19.122], [6.097, 10.058, 17.153], [4.072, 5.694, 21.107], [4.062, 7.237, 23.136], [6.11, 8.63, 23.098], [6.104, 10.055, 21.079], [8.109, 0.008, 25.144], [-0.003, 1.412, 27.037], [1.951, 2.778, 27.04], [2.025, 4.338, 25.129], [8.103, -0.006, 28.936], [8.051, 1.382, 30.974], [2.016, 2.839, 31.06], [1.96, 4.268, 28.973], [8.114, 5.731, 25.077], [8.115, 7.195, 27.046], [2.015, 8.621, 27.044], [2.012, 10.087, 25.079], [8.104, 5.709, 28.997], [8.117, 7.203, 30.952], [2.014, 8.655, 31.063], [2.016, 10.071, 29.023], [4.076, 11.449, 25.09], [4.061, 1.437, 27.052], [6.169, 2.776, 27.043], [6.098, 4.289, 25.081], [4.078, 11.433, 29.005], [4.134, 1.403, 30.995], [6.109, 2.897, 31.117], [6.157, 4.216, 29.03], [4.07, 5.737, 25.089], [4.059, 7.247, 27.008], [6.098, 8.606, 27.061], [6.11, 10.062, 25.097], [4.071, 5.681, 28.994], [4.063, 7.248, 30.999], [6.104, 8.66, 31.131], [6.104, 10.037, 29.053]]}, "run_times": ["r²SCAN+rVV10 relaxation of a strained layer in VASP, 2 runs (32 atoms): 1,502 to 1,851 s each on 16 vCPUs (AMD EPYC, Intel Xeon).", "r²SCAN and HSE06 levels of a strained layer in VASP, 2 runs (32 atoms): 1,170 to 1,765 s each on 16 vCPUs (AMD EPYC, Intel Xeon).", "r²SCAN levels of a strained layer, without and with spin–orbit coupling, in VASP, 2 runs (32 atoms): 674 to 706 s each on 16 vCPUs (AMD EPYC).", "r²SCAN relaxation of the superlattice in VASP (128 atoms): 2,397 s on 60 vCPUs (Intel Xeon)."]}